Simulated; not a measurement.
{"formula": "MgIn2O4", "space_group": "Imma", "property": "refractive index and optical absorption", "method": {"name": "r²SCAN by independent particles, moved to HSE06's gap, without excitons, local fields, phonons or spin–orbit coupling", "program": "dft", "known_error": "In our tests on 54 crystals with direct gaps over 1.2 eV, it missed the refractive index measured below the gap by 3% on average, while Abbe numbers were about a quarter too high, and absorption near the edge was often only half the measured."}, "notes": ["The onsets share the error of HSE06's gap. In our tests on 31 oxides and halides of Zn, Cd, Ga, In, Ge, Sn or Sb, HSE06's gap was nearly always narrower than the measured one, by 0.55 eV on average.", "The remaining notes are on the crystal's structure and ground state.", "The gap of an oxide of Zn, Cd, In or tetravalent Sn in r²SCAN is often half the real one."], "values": {"refractive_index_at_long_wavelengths": 1.92, "electronic_permittivity": 3.69, "refractive_index_at_589_nm": 1.98, "refractive_index_at_589_nm_by_polarisation": {"along a": 1.95, "along b": 2.0, "along c": 1.98}, "birefringence_at_long_wavelengths": 0.044, "birefringence_at_589_nm": 0.047, "abbe_number": 19, "onset_of_direct_absorption_at_1_per_μm_eV": 3.24, "onset_above_band_gap_eV": 0.27, "onset_of_direct_absorption_at_10_per_μm_eV": 3.93, "direct_absorption_at_589_nm_per_μm": 0, "efficiency_of_an_ideal_solar_cell_0.5_μm_thick_by_direct_absorption_percent": 2.4}, "structure": {"cell": {"a": 6.241, "b": 6.357, "c": 8.847}, "sites": [["Mg", "4c", 0.25, 0.25, 0.25], ["In", "4a", 0, 0, 0], ["In", "4e", 0, 0.25, 0.6308], ["O", "8h", 0, 0.0241, 0.2428], ["O", "8i", 0.2358, 0.25, 0.0119]], "relaxed_in": "r²SCAN", "starting_structure": "a calculated one from the Materials Project"}, "ground_state": {"method": "r²SCAN", "program": "dft", "energy_above_hull_meV_per_atom": 33, "magnetic_order": "none"}, "notes_on_the_results": {"notes": ["Every transition is moved up by 0.96 eV, which makes the least direct gap 2.97 eV, as in HSE06. That is also its band gap.", "The transition across r²SCAN's least direct gap, at Γ, is forbidden or nearly so: its Kane energy 2|p|²/m is under 0.01 eV. The first transition at that point whose mean Kane energy is 1 eV or more lies 0.22 eV higher.", "Some polarisation reaches 1 per μm at 3.20 eV, and at 3.39 eV all of them do, a spread of 0.20 eV. By axis, it is first reached at 3.20 eV along a, 3.36 eV along b and 3.39 eV along c.", "Up to 10 eV, the mean ε₂, smoothed, has peaks of 2.6 at 6.6 eV and 3.7 at 9.6 eV.", "Sunlight (AM1.5G) offers 2.0 mA/cm² above the band gap of 2.97 eV, of which a film 500 nm thick on a mirror, with no reflection at its front, absorbs 1.0. With only the radiative loss of a perfect absorber with that gap, a film's efficiency would be 2.4%."]}, "run_times": {"this_property": ["HSE06 single point with band energies (14 atoms, 4×4×4 k-mesh, bands at 2 k-points): 20 s on 16 vCPUs (AMD EPYC).", "r²SCAN single point with independent-particle optics, 2 runs (14 atoms, 5×5×5 k-mesh): 12 s (1 k-point for the optics, 20 empty bands) and 2.2 min (40 empty bands) on 4 vCPUs (AMD EPYC).", "Together these used 15 vCPU-minutes."]}}